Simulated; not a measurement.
{"formula": "PbO2", "space_group": "P4_2/mnm", "property": "relaxed structure and ground state", "method": {"name": "vdW-DF3-opt2", "program": "VASP 6.6.1", "in_general": "The crystal is relaxed with density functional theory in VASP, a plane-wave PAW code, using vdW-DF3-opt2, a nonlocal van der Waals functional, with spin. DFT starts from a learned potential's guess (PET-MAD or PET-OMat) where that lies near the starting structure, and from the starting structure too where the guess goes far. A few collinear magnetic orders are tried wherever a moment survives, and the relaxation keeps the starting symmetry unless such an order lowers it. All this is at 0 K, for perfectly ordered crystals, without zero-point energy, spin–orbit coupling or a Hubbard U. VASP gives the energies, forces and stresses, and our own optimiser moves the atoms and the cell, with the stress corrected for the finite cutoff."}, "structure": {"cell": {"a": 5.024, "c": 3.446}, "sites": [["Pb", "2a", 0, 0, 0], ["O", "4f", 0.3076, 0.3076, 0]], "relaxed_in": "vdW-DF3-opt2", "starting_structure": "a measured one from the Crystallography Open Database", "before_relaxation": {"space_group": "P4_2/mnm", "cell": {"a": 4.958, "c": 3.388}, "sites": [["Pb", "2a", 0, 0, 0], ["O", "4f", 0.3072, 0.3072, 0]]}}, "values": {"volume_Å3_per_atom": 14.49, "density_g_per_cm3": 9.14, "formation_energy_eV_per_atom": -0.944, "band_gap_eV": 0.0, "magnetic_order": "none"}, "measured": ["Measured at an unlisted temperature: a = 4.958 Å and c = 3.388 Å (Bolzan et al., Acta Crystallographica B, 1997; COD 9014175). The relaxed volume is 4.4% larger. In the measured cell, the relaxed fractional coordinates put every atom within 0.01 Å of its measured place."], "notes_on_the_results": {"notes": ["Relaxed PbO₂: space group P4_2/mnm, 6 atoms in the primitive cell, 14.49 Å³ per atom, 9.14 g/cm³", "Neighbours: Pb has 6 O (2 at 2.19 and 4 at 2.20 Å) [PbO₆ octahedron, angles 77 to 103°]. O has 3 Pb (1 at 2.19 and 2 at 2.20 Å). The shortest Pb–Pb distance is 3.45 Å.", "Formation energy: −0.944 eV per atom, from fcc Pb (space group Fm-3m) and O₂ molecules.", "Magnetism: no moments survive from a start with parallel spins.", "Band gap (vdW-DF3-opt2): none, or under 0.05 eV, as the valence and conduction bands touch or nearly do. The density of states at the Fermi level, averaged over about 0.1 eV, is 0.08 per eV per atom."]}, "run_times": {"this_calculation": ["VASP, vdW-DF3-opt2 single point, 2 runs (6 atoms): 24 s (54 k-points, spin-polarised, light settings) and 27 s (216 k-points) on 16 vCPUs.", "The learned potential PET-OMat, finite-difference Hessian to precondition DFT's relaxation (6 atoms): 7 s on 4 vCPUs (Intel Xeon).", "VASP, vdW-DF3-opt2 relaxation (6 atoms, 175 k-points, 3 steps): 56 s on 16 vCPUs (AMD EPYC).", "VASP, vdW-DF3-opt2 single point with band energies (6 atoms, 216 k-points, bands at 618 k-points): 94 s on 16 vCPUs (AMD EPYC).", "Together these used 54 vCPU-minutes."]}}